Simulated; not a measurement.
{"formula": "C3H5N5", "space_group": "P2_1/c", "property": "band gap", "method": {"name": "HSE06, without phonons or spin–orbit coupling, but for the values that name the coupling", "program": "dft", "known_error": "In our tests on crystals of molecules or rare-gas atoms, HSE06's gap was 2 to 4.6 eV narrower than our G₀W₀'s and 3.8 narrower than one measured band gap, though 0.3 above one edge of absorption."}, "notes": ["Coordinates of k are in the reciprocal axes of the conventional cell."], "values": {"band_gap_eV": 4.92, "gap_type": "indirect", "valence_top_at": "zone-boundary point k = (0.5, 0, 0)", "conduction_bottom_at": "zone-boundary point k = (0, 0.5, 0)", "least_direct_gap_eV": 5.1, "least_direct_gap_at": "Γ", "band_gap_with_spin_orbit_eV": 4.92}, "structure": {"cell": {"a": 9.838, "b": 3.546, "c": 12.776, "beta": 100.03}, "sites": [["C", "4e", 0.1295, 0.209, 0.1299], ["C", "4e", 0.2969, 0.1748, 0.028], ["C", "4e", 0.3364, 0.547, 0.6958], ["H", "4e", 0.037, 0.7619, 0.7943], ["H", "4e", 0.0598, 0.5604, 0.9219], ["H", "4e", 0.2708, 0.171, 0.3724], ["H", "4e", 0.4055, 0.6772, 0.7619], ["H", "4e", 0.4344, 0.1448, 0.9244], ["N", "4e", 0.0027, 0.1867, 0.641], ["N", "4e", 0.1694, 0.2141, 0.5372], ["N", "4e", 0.2109, 0.0377, 0.2134], ["N", "4e", 0.3383, 0.2286, 0.9355], ["N", "4e", 0.3873, 0.0102, 0.1078]], "relaxed_in": "r²SCAN+rVV10", "starting_structure": "a measured one from the Crystallography Open Database"}, "ground_state": {"method": "r²SCAN+rVV10", "program": "dft", "energy_above_hull_meV_per_atom": 47, "band_gap_eV": 3.94, "magnetic_order": "none"}, "notes_on_the_results": {"notes": ["Spin–orbit coupling doesn't change the gap in r²SCAN on this structure, and so is taken not to change HSE06's.", "The remaining notes are on the crystal's structure and ground state.", "Its volume ends 6% smaller than in the measured structure from which it began. The calculation leaves out thermal and zero-point expansion."]}, "run_times": {"this_property": ["HSE06 single point with band energies (52 atoms, 18 k-points, bands at 6 k-points): 28 s on 16 vCPUs (Intel Xeon).", "r²SCAN single point, 2 runs (52 atoms): 5 s (24 k-points) and 14 s (96 k-points) on 16 vCPUs (Intel Xeon).", "r²SCAN single point with band energies, 2 runs (52 atoms, 24 k-points): 9 s (bands at 27 k-points) and 15 s (bands at 53 k-points) on 16 vCPUs (Intel Xeon).", "r²SCAN+SOC single point with band energies (52 atoms, 24 k-points, with a search for the band edges over many further k-points): 14 s on 16 vCPUs (Intel Xeon).", "Together these used 23 vCPU-minutes.", "Of these, the runs added for a study of the band edges with spin–orbit coupling (methods run: r²SCAN, r²SCAN+SOC) used 15 vCPU-minutes.", "A calculation may also rest on runs that weren't added for it."]}}